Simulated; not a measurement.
{"formula": "SrBi(CO3)2", "space_group": "C2/c", "property": "pair of antisites", "of": {"defect": "Bi and Sr on each other's sites", "charge": 0}, "method": {"name": "r²SCAN supercell, relaxed in a fixed cell", "program": "dft", "known_error": "It wasn't checked against measurement; in our tests larger cells changed it by up to 0.52 eV, and may change it by more where the two atoms aren't neighbours or leave their sites."}, "notes": ["Two nearby atoms of unlike elements, from among Bi and Sr, were exchanged in a supercell of 80 atoms that repeats every 9.8 Å, and all atoms were relaxed in the fixed cell.", "The values leave out spin–orbit coupling."], "caution": "Some of these results are doubtful; see the notes after them.", "structure": {"cell": {"a": 9.516, "b": 8.844, "c": 6.722, "beta": 107.8}, "sites": [["Sr", "4e", 0, 0.0764, 0.25], ["Bi", "4e", 0, 0.5336, 0.25], ["C", "8f", 0.2247, 0.1264, 0.6613], ["O", "8f", 0.1028, 0.1926, 0.6406], ["O", "8f", 0.1477, 0.3138, 0.2567], ["O", "8f", 0.221, -0.0127, 0.5952]], "relaxed_in": "r²SCAN", "starting_structure": "a calculated one from the Alexandria database"}, "values": {"energy_to_exchange_two_nearby_atoms_eV": 1.16}, "ground_state": {"method": "r²SCAN", "program": "dft", "energy_above_hull_meV_per_atom": 87, "magnetic_order": "none"}, "notes_on_the_results": {"notes": ["Another defect let the crystal relax to a form that is 5 meV per atom lower, so the crystal may be unstable, though in a metal so small a gain may come from the sampling of k-points.", "The pair is Bi–Sr (4.04 Å), whose exchange takes 1.16 eV.", "The mean distance to the atoms that were nearest to each site goes from 2.47 to 2.64 Å with Sr on Bi's site (4 O) and from 2.68 to 2.70 Å with Bi on Sr's site (10 O, which end at 2.23 to 3.29 Å). Those atoms are each site's nearest before the swap, and needn't be so afterwards.", "The defect shifts the Fermi level of so small a cell, so the energy can lie 0.5 eV above a lone defect's.", "The final run's finer k-points raised the swap's energy by 0.15 eV, which is included. A learned potential (PET-OMat) gave DFT its first guess. It finds the crystal itself ready to distort, which may be its own error, so it didn't look for other minima, and one may be lower.", "The remaining notes are on the crystal's structure and ground state.", "The ground state's bands, in r²SCAN, touch or overlap only slightly, and that functional can close a real gap."]}, "run_times": {"this_property": ["The learned potential PET-OMat, relaxations of a supercell with an antisite pair (80 atoms, 1 defect position): 1.8 min on 16 vCPUs (AMD EPYC).", "r²SCAN relaxation in a fixed cell, 2 runs (80 atoms, 18 k-points): 55 s (6 steps) and 56 s (9 steps) on 16 vCPUs.", "r²SCAN single point, 2 runs: 30 s (20 atoms, 600 k-points) and 3.1 min (80 atoms, 150 k-points) on 16 vCPUs.", "r²SCAN single point (20 atoms, 72 k-points): 11 s on 4 vCPUs (Intel Xeon).", "Together these used 2.0 vCPU-hours.", "Its runs, timed or not, include those on the perfect crystal."]}}